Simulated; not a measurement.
{"formula": "CaV4O6", "space_group": "P2_1/m", "property": "electric field gradients and quadrupole couplings", "method": {"name": "r²SCAN+U (U = 1 eV on V)", "program": "dft", "known_error": "In our tests on 74 crystals, none a known magnet or with a U, 83 quadrupole couplings lay typically 10% from the measured ones, but small ones can be far off, and in four salts with nearly degenerate d orbitals Fe's Mössbauer splittings were mostly 1.6 to 3 times too large."}, "notes": ["The gradients are for atoms at rest. Vzz is the tensor's principal value of largest size. A coupling is the size of eQVzz/h, for the isotope's tabulated quadrupole moment Q (Stone, IAEA, INDC(NDS)-0833, 2021). A site's number counts its element's sites in the structure's order.", "The gradients are those of the magnetic state, whose order, uneven filling of the orbitals or slight distortion can give a site a gradient or an asymmetry that the structure's symmetry forbids. Where it makes a site's atoms differ, the largest is given. An NQR line leaves out the hyperfine field of that order, which would split it.", "The remaining notes are on the crystal's structure and ground state.", "In our tests on oxides, the gap in r²SCAN with a U missed measured ones by 0.5 eV on average, and was about as often too wide as too narrow.", "r²SCAN+U can choose the wrong magnetic order, or give one to a crystal that really has none.", "With a U, an order of the d orbitals can distort a crystal far more than it really does."], "caution": "Some of these results are doubtful; see the notes after them.", "values": {"sites": {"Ca": {"Vzz_1e21_V_per_m2": 2.81, "asymmetry": 0.37, "isotope": "43Ca", "quadrupole_coupling_size_MHz": 2.78, "highest_NQR_line_MHz": 0.586}, "V1": {"Vzz_1e21_V_per_m2": -2.8, "asymmetry": 0.56, "Vzz_axis": "at 81° to its shortest bond (to O)", "isotope": "51V", "quadrupole_coupling_size_MHz": 3.52, "highest_NQR_line_MHz": 0.729}, "V2": {"Vzz_1e21_V_per_m2": 5.26, "asymmetry": 0.07, "Vzz_axis": "towards a neighbouring O", "isotope": "51V", "quadrupole_coupling_size_MHz": 6.61, "highest_NQR_line_MHz": 1.42}, "O1": {"Vzz_1e21_V_per_m2": -1.38, "asymmetry": 0.22, "isotope": "17O", "quadrupole_coupling_size_MHz": 0.852, "highest_NQR_line_MHz": 0.253}, "O2": {"Vzz_1e21_V_per_m2": -3.08, "asymmetry": 0.13, "isotope": "17O", "quadrupole_coupling_size_MHz": 1.91, "highest_NQR_line_MHz": 0.57}, "O3": {"Vzz_1e21_V_per_m2": 1.38, "asymmetry": 0.87, "isotope": "17O", "quadrupole_coupling_size_MHz": 0.854, "highest_NQR_line_MHz": 0.231}, "O4": {"Vzz_1e21_V_per_m2": -1.63, "asymmetry": 0.52, "isotope": "17O", "quadrupole_coupling_size_MHz": 1.01, "highest_NQR_line_MHz": 0.288}}}, "structure": {"cell": {"a": 3.039, "b": 15.339, "c": 5.14, "beta": 106.02}, "sites": [["Ca", "2e", 0.1485, 0.25, 0.3141], ["V", "4f", 0.0978, 0.6344, 0.1856], ["V", "4f", 0.3774, 0.5425, 0.7165], ["O", "2a", 0, 0, 0], ["O", "2e", 0.8133, 0.25, 0.6637], ["O", "4f", 0.2633, 0.0825, 0.5481], ["O", "4f", 0.4629, 0.6551, 0.9112]], "relaxed_in": "r²SCAN+U (U = 1 eV on V)", "starting_structure": "a calculated one from the Materials Project"}, "ground_state": {"method": "r²SCAN+U", "program": "dft", "energy_above_hull_meV_per_atom": 17, "magnetic_order": "antiferromagnetic"}, "notes_on_the_results": {"notes": ["By Löwdin's projections, V1's d orbitals hold 3.48 electrons, and dxy + dx²−y² − (dxz + dyz)/2 − dz² is −0.28, with z along the axis of Vzz; V2's d orbitals hold 3.49 electrons, and dxy + dx²−y² − (dxz + dyz)/2 − dz² is +0.23, with z along the axis of Vzz. These counts move charge from anions to cations, so they compare only between sites with like neighbours, and to about 0.03 electron. A positive imbalance makes Vzz more positive, but uneven p orbitals, which aren't counted, often outweigh it.", "Where the asymmetry is near 1, Vzz's sign and axis say little.", "The remaining notes are on the crystal's structure and ground state.", "The crystal's relaxation began in space group Cmcm with 22 atoms in the primitive cell, and didn't keep that symmetry.", "The electrons with a U may settle in several states, and this is the lowest that a search found in this cell."]}, "run_times": {"this_property": ["r²SCAN+U single point with electric field gradients (44 atoms, 84 k-points, spin-polarised): 85 s on 16 vCPUs (AMD EPYC).", "r²SCAN+U single point (44 atoms, 84 k-points, spin-polarised): 97 s on 16 vCPUs (AMD EPYC).", "Together these used 49 vCPU-minutes."]}}